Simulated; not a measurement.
{"material": "amorphous Hf₀.₈Nb₀.₂O₁.₈N₀.₂ on 4H-SiC", "family": "amorphous insulators on GaN and silicon carbide", "design": {"channel": "4H-SiC", "host": "Hf", "guest": "Nb", "share": 0.2, "nitrogen": 0.1}, "what": "one periodic stack of amorphous Hf₀.₈Nb₀.₂O₁.₈N₀.₂ and 4H-SiC(0001), with two interfaces", "formula": "Hf24Nb6C120H24N8O63Si120", "method": "Quenched from the melt with the learned potential PET-MAD, and partly relaxed in r²SCAN with the channel's inner planes held. The barriers use this stack's line-up, HSE06 edges for the channel, and dielectric-dependent PBE0 edges for the vibrating glass. The channel is two mirrored halves, whose backs are capped with hydrogen and face each other across a gap.", "check_against_measurements": {"summary": "Barriers for holes were compared with 18 photoemission values from three groups, mostly of simple oxides on GaN. A change of insulator within one group's values was 0.63 eV off, against 1.03 eV for predicting no change, but among the metal oxides alone it was hardly better than predicting no change. Barriers for electrons failed the same check (1.6 eV off, no better than no change), and oxynitrides, the interface's own dipole and the other properties are unchecked.", "properties": {"barrier for holes": {"bar": "missed, with an error in a change of 0.63 eV, where 0.5 was allowed and predicting no change gives 1.03", "least_change_taken_as_resolved": "0.65 eV"}}, "failed": {"barrier for electrons": "an error in a change of 1.63 eV, against a bar of 0.50 and 1.60 for predicting no change"}}, "known_limit": "Against 12 measured cases on GaN and SiC, ten of this method's conduction edges were within about 0.8 eV, as often high as low. MgO's was about 3 eV too low, and that of an oxide of Al and Ti 1.5 eV too high. So a change in the barrier for electrons between insulators was no better than predicting none.", "caveats": ["By our own rule, a cell is partly crystallised if its cations' strongest Bragg peak is over half a perfect crystal's. Glassy ones have 0.15 to 0.4 of it, and some lie between.", "The hybrid's gaps of these glasses can miss those of real films by about 2 eV either way. Silica's is 9.9 eV against a measured 8.9 (Afanas'ev and Stesmans, 2000), and MgO's barriers on GaN are 2.3 eV for holes and 0.1 for electrons, against a measured 1.2 and 2.8 (Supardan and colleagues, 2019)."], "against_photoemission": "This very pair wasn't compared. In the check's HfO₂ on 4H-SiC, the insulator's conduction edge over the channel's valence edge is 0.23 eV above one group's measured value, and the barrier for holes is 0.57 eV above one group's measured value. Nitrogen moves the valence edge, and this design may miss by another amount.", "quench_ps": 13.8, "partly_crystallised": false, "strongest_bragg_peak_of_the_cations": 0.309, "barriers_ev": {"electrons": 0.169, "holes": 1.592}, "r2scan_gap_at_one_k_point_ev": 2.432, "largest_force_left_ev_angstrom": 0.276, "structure_from_learned_potential": {"lattice_angstrom": [[9.228, 5.328, 0.0], [-9.228, 5.328, 0.0], [0.0, 0.0, 43.72]], "sites_fractional": [["Si", 0.0025, 0.5034, 0.6253], ["Si", 0.1711, 0.8328, 0.6294], ["Si", 0.9995, 0.0022, 0.6274], ["Si", 0.1684, 0.3327, 0.6267], ["Si", 0.3315, 0.6631, 0.627], ["Si", 0.3335, 0.1622, 0.6257], ["Si", 0.4988, 0.4989, 0.6268], ["Si", 0.6681, 0.8323, 0.6267], ["Si", 0.5008, 0.0019, 0.6267], ["Si", 0.6708, 0.334, 0.6277], ["Si", 0.8272, 0.6646, 0.6305], ["Si", 0.8348, 0.1676, 0.6244], ["C", 0.1688, 0.6688, 0.6124], ["C", 0.3328, 0.997, 0.6123], ["C", 0.1676, 0.1657, 0.6123], ["C", 0.3339, 0.4994, 0.6122], ["C", 0.4997, 0.8327, 0.6139], ["C", 0.5014, 0.3325, 0.6134], ["C", 0.6652, 0.665, 0.6128], ["C", 0.8328, 0.9992, 0.6117], ["C", 0.6666, 0.1667, 0.612], ["C", 0.8339, 0.5027, 0.6132], ["C", 0.0001, 0.8316, 0.6159], ["C", 0.0027, 0.3353, 0.6121], ["Si", 0.1671, 0.6675, 0.5692], ["Si", 0.3327, 0.999, 0.5692], ["Si", 0.1666, 0.1663, 0.5692], ["Si", 0.3335, 0.5, 0.5691], ["Si", 0.4999, 0.8332, 0.5697], ["Si", 0.5005, 0.3334, 0.5695], ["Si", 0.6666, 0.6663, 0.5695], ["Si", 0.8331, 0.9995, 0.5689], ["Si", 0.6662, 0.1667, 0.569], ["Si", 0.8331, 0.501, 0.5697], ["Si", 0.9999, 0.8325, 0.5707], ["Si", 0.0008, 0.3339, 0.5689], ["C", 0.1667, 0.5, 0.5549], ["C", 0.3333, 0.8333, 0.5549], ["C", 0.1667, 1.0, 0.5549], ["C", 0.3333, 0.3333, 0.5549], ["C", 0.5, 0.6667, 0.5549], ["C", 0.5, 0.1667, 0.5549], ["C", 0.6667, 0.5, 0.5549], ["C", 0.8333, 0.8333, 0.5549], ["C", 0.6667, 1.0, 0.5549], ["C", 0.8333, 0.3333, 0.5549], ["C", 0.0, 0.6667, 0.5549], ["C", 0.0, 0.1667, 0.5549], ["Si", 0.1667, 0.5, 0.5116], ["Si", 0.3333, 0.8333, 0.5116], ["Si", 0.1667, 1.0, 0.5116], ["Si", 0.3333, 0.3333, 0.5116], ["Si", 0.5, 0.6667, 0.5116], ["Si", 0.5, 0.1667, 0.5116], ["Si", 0.6667, 0.5, 0.5116], ["Si", 0.8333, 0.8333, 0.5116], ["Si", 0.6667, 1.0, 0.5116], ["Si", 0.8333, 0.3333, 0.5116], ["Si", 0.0, 0.6667, 0.5116], ["Si", 0.0, 0.1667, 0.5116], ["C", 0.1667, 0.6667, 0.4972], ["C", 0.3333, 0.0, 0.4972], ["C", 0.1667, 0.1667, 0.4972], ["C", 0.3333, 0.5, 0.4972], ["C", 0.5, 0.8333, 0.4972], ["C", 0.5, 0.3333, 0.4972], ["C", 0.6667, 0.6667, 0.4972], ["C", 0.8333, 0.0, 0.4972], ["C", 0.6667, 0.1667, 0.4972], ["C", 0.8333, 0.5, 0.4972], ["C", 0.0, 0.8333, 0.4972], ["C", 0.0, 0.3333, 0.4972], ["Si", 0.1667, 0.6667, 0.454], ["Si", 0.3333, 0.0, 0.454], ["Si", 0.1667, 0.1667, 0.454], ["Si", 0.3333, 0.5, 0.454], ["Si", 0.5, 0.8333, 0.454], ["Si", 0.5, 0.3333, 0.454], ["Si", 0.6667, 0.6667, 0.454], ["Si", 0.8333, 0.0, 0.454], ["Si", 0.6667, 0.1667, 0.454], ["Si", 0.8333, 0.5, 0.454], ["Si", 0.0, 0.8333, 0.454], ["Si", 0.0, 0.3333, 0.454], ["C", 1.0, 0.5, 0.4398], ["C", 0.1667, 0.8333, 0.4398], ["C", 0.0, 0.0, 0.4398], ["C", 0.1667, 0.3333, 0.4398], ["C", 0.3333, 0.6667, 0.4398], ["C", 0.3333, 0.1667, 0.4398], ["C", 0.5, 0.5, 0.4398], ["C", 0.6667, 0.8333, 0.4398], ["C", 0.5, 1.0, 0.4398], ["C", 0.6667, 0.3333, 0.4398], ["C", 0.8333, 0.6667, 0.4398], ["C", 0.8333, 0.1667, 0.4398], ["Si", 1.0, 0.5, 0.3964], ["Si", 0.1667, 0.8333, 0.3964], ["Si", 0.0, 0.0, 0.3964], ["Si", 0.1667, 0.3333, 0.3964], ["Si", 0.3333, 0.6667, 0.3964], ["Si", 0.3333, 0.1667, 0.3964], ["Si", 0.5, 0.5, 0.3964], ["Si", 0.6667, 0.8333, 0.3964], ["Si", 0.5, 1.0, 0.3964], ["Si", 0.6667, 0.3333, 0.3964], ["Si", 0.8333, 0.6667, 0.3964], ["Si", 0.8333, 0.1667, 0.3964], ["C", 0.1667, 0.6667, 0.382], ["C", 0.3333, 0.0, 0.382], ["C", 0.1667, 0.1667, 0.382], ["C", 0.3333, 0.5, 0.382], ["C", 0.5, 0.8333, 0.382], ["C", 0.5, 0.3333, 0.382], ["C", 0.6667, 0.6667, 0.382], ["C", 0.8333, 0.0, 0.382], ["C", 0.6667, 0.1667, 0.382], ["C", 0.8333, 0.5, 0.382], ["C", 0.0, 0.8333, 0.382], ["C", 0.0, 0.3333, 0.382], ["H", 0.1667, 0.6667, 0.3575], ["H", 0.3333, 0.0, 0.3575], ["H", 0.1667, 0.1667, 0.3575], ["H", 0.3333, 0.5, 0.3575], ["H", 0.5, 0.8333, 0.3575], ["H", 0.5, 0.3333, 0.3575], ["H", 0.6667, 0.6667, 0.3575], ["H", 0.8333, 0.0, 0.3575], ["H", 0.6667, 0.1667, 0.3575], ["H", 0.8333, 0.5, 0.3575], ["H", 0.0, 0.8333, 0.3575], ["H", 0.0, 0.3333, 0.3575], ["Si", 0.0017, 0.511, 0.0015], ["Si", 0.1666, 0.8417, 0.9996], ["Si", 0.001, 0.0084, 0.0003], ["Si", 0.1685, 0.3433, 0.0006], ["Si", 0.336, 0.6744, 0.9994], ["Si", 0.3377, 0.1778, 0.9983], ["Si", 0.5001, 0.5071, 0.999], ["Si", 0.6697, 0.8439, 0.9993], ["Si", 0.4989, 0.0052, 0.9994], ["Si", 0.6662, 0.3431, 1.0], ["Si", 0.836, 0.676, 0.9998], ["Si", 0.8349, 0.1752, 0.0008], ["C", 0.1701, 0.6764, 0.0141], ["C", 0.3335, 0.0073, 0.0135], ["C", 0.168, 0.1743, 0.0138], ["C", 0.3349, 0.5071, 0.0143], ["C", 0.5017, 0.84, 0.014], ["C", 0.5012, 0.3418, 0.0146], ["C", 0.6677, 0.6738, 0.013], ["C", 0.8356, 0.0085, 0.0147], ["C", 0.6668, 0.1737, 0.0134], ["C", 0.8335, 0.5081, 0.0144], ["C", 0.001, 0.8414, 0.0144], ["C", 0.0013, 0.3414, 0.0147], ["Si", 0.1677, 0.6688, 0.0575], ["Si", 0.3332, 0.0012, 0.057], ["Si", 0.1671, 0.168, 0.0573], ["Si", 0.3338, 0.501, 0.0575], ["Si", 0.5002, 0.8343, 0.0573], ["Si", 0.5, 0.3348, 0.0574], ["Si", 0.6666, 0.6676, 0.057], ["Si", 0.8338, 0.0013, 0.0577], ["Si", 0.6664, 0.1677, 0.0573], ["Si", 0.8329, 0.5014, 0.0577], ["Si", 0.0002, 0.8347, 0.0576], ["Si", 0.0003, 0.3343, 0.0578], ["C", 0.1667, 0.5, 0.0719], ["C", 0.3333, 0.8333, 0.0719], ["C", 0.1667, 1.0, 0.0719], ["C", 0.3333, 0.3333, 0.0719], ["C", 0.5, 0.6667, 0.0719], ["C", 0.5, 0.1667, 0.0719], ["C", 0.6667, 0.5, 0.0719], ["C", 0.8333, 0.8333, 0.0719], ["C", 0.6667, 1.0, 0.0719], ["C", 0.8333, 0.3333, 0.0719], ["C", 0.0, 0.6667, 0.0719], ["C", 0.0, 0.1667, 0.0719], ["Si", 0.1667, 0.5, 0.1152], ["Si", 0.3333, 0.8333, 0.1152], ["Si", 0.1667, 1.0, 0.1152], ["Si", 0.3333, 0.3333, 0.1152], ["Si", 0.5, 0.6667, 0.1152], ["Si", 0.5, 0.1667, 0.1152], ["Si", 0.6667, 0.5, 0.1152], ["Si", 0.8333, 0.8333, 0.1152], ["Si", 0.6667, 1.0, 0.1152], ["Si", 0.8333, 0.3333, 0.1152], ["Si", 0.0, 0.6667, 0.1152], ["Si", 0.0, 0.1667, 0.1152], ["C", 0.1667, 0.6667, 0.1296], ["C", 0.3333, 0.0, 0.1296], ["C", 0.1667, 0.1667, 0.1296], ["C", 0.3333, 0.5, 0.1296], ["C", 0.5, 0.8333, 0.1296], ["C", 0.5, 0.3333, 0.1296], ["C", 0.6667, 0.6667, 0.1296], ["C", 0.8333, 0.0, 0.1296], ["C", 0.6667, 0.1667, 0.1296], ["C", 0.8333, 0.5, 0.1296], ["C", 0.0, 0.8333, 0.1296], ["C", 0.0, 0.3333, 0.1296], ["Si", 0.1667, 0.6667, 0.1728], ["Si", 0.3333, 0.0, 0.1728], ["Si", 0.1667, 0.1667, 0.1728], ["Si", 0.3333, 0.5, 0.1728], ["Si", 0.5, 0.8333, 0.1728], ["Si", 0.5, 0.3333, 0.1728], ["Si", 0.6667, 0.6667, 0.1728], ["Si", 0.8333, 0.0, 0.1728], ["Si", 0.6667, 0.1667, 0.1728], ["Si", 0.8333, 0.5, 0.1728], ["Si", 0.0, 0.8333, 0.1728], ["Si", 0.0, 0.3333, 0.1728], ["C", 1.0, 0.5, 0.187], ["C", 0.1667, 0.8333, 0.187], ["C", 0.0, 0.0, 0.187], ["C", 0.1667, 0.3333, 0.187], ["C", 0.3333, 0.6667, 0.187], ["C", 0.3333, 0.1667, 0.187], ["C", 0.5, 0.5, 0.187], ["C", 0.6667, 0.8333, 0.187], ["C", 0.5, 1.0, 0.187], ["C", 0.6667, 0.3333, 0.187], ["C", 0.8333, 0.6667, 0.187], ["C", 0.8333, 0.1667, 0.187], ["Si", 1.0, 0.5, 0.2304], ["Si", 0.1667, 0.8333, 0.2304], ["Si", 0.0, 0.0, 0.2304], ["Si", 0.1667, 0.3333, 0.2304], ["Si", 0.3333, 0.6667, 0.2304], ["Si", 0.3333, 0.1667, 0.2304], ["Si", 0.5, 0.5, 0.2304], ["Si", 0.6667, 0.8333, 0.2304], ["Si", 0.5, 1.0, 0.2304], ["Si", 0.6667, 0.3333, 0.2304], ["Si", 0.8333, 0.6667, 0.2304], ["Si", 0.8333, 0.1667, 0.2304], ["C", 0.1667, 0.6667, 0.2448], ["C", 0.3333, 0.0, 0.2448], ["C", 0.1667, 0.1667, 0.2448], ["C", 0.3333, 0.5, 0.2448], ["C", 0.5, 0.8333, 0.2448], ["C", 0.5, 0.3333, 0.2448], ["C", 0.6667, 0.6667, 0.2448], ["C", 0.8333, 0.0, 0.2448], ["C", 0.6667, 0.1667, 0.2448], ["C", 0.8333, 0.5, 0.2448], ["C", 0.0, 0.8333, 0.2448], ["C", 0.0, 0.3333, 0.2448], ["H", 0.1667, 0.6667, 0.2693], ["H", 0.3333, 0.0, 0.2693], ["H", 0.1667, 0.1667, 0.2693], ["H", 0.3333, 0.5, 0.2693], ["H", 0.5, 0.8333, 0.2693], ["H", 0.5, 0.3333, 0.2693], ["H", 0.6667, 0.6667, 0.2693], ["H", 0.8333, 0.0, 0.2693], ["H", 0.6667, 0.1667, 0.2693], ["H", 0.8333, 0.5, 0.2693], ["H", 0.0, 0.8333, 0.2693], ["H", 0.0, 0.3333, 0.2693], ["Nb", 0.3739, 0.0033, 0.6978], ["O", 0.4654, 0.6815, 0.7873], ["Hf", 0.3616, 0.2901, 0.7575], ["O", 0.8765, 0.3728, 0.9006], ["O", 0.1391, 0.0026, 0.9117], ["O", 0.0112, 0.5103, 0.8512], ["Hf", 0.213, 0.0094, 0.8683], ["O", 0.3411, 0.67, 0.9622], ["O", 0.4888, 0.4911, 0.6652], ["O", 0.0374, 0.0215, 0.8527], ["Hf", 0.8464, 0.3382, 0.6916], ["Nb", 0.7256, 0.4636, 0.761], ["O", 0.277, 0.8165, 0.7191], ["O", 0.8453, 0.1844, 0.9624], ["Hf", 0.8176, 0.0143, 0.9312], ["Hf", 0.8304, 0.9998, 0.6908], ["O", 0.9331, 0.9654, 0.724], ["O", 0.4991, 0.6805, 0.8999], ["N", 0.0289, 0.4835, 0.7186], ["Nb", 0.1815, 0.6358, 0.6961], ["N", 0.6595, 0.516, 0.9045], ["Hf", 0.1968, 0.6922, 0.8697], ["O", 0.6587, 0.3568, 0.9626], ["Hf", 0.5294, 0.2313, 0.819], ["O", 0.9995, 0.5145, 0.9645], ["O", 0.4946, 0.0123, 0.6646], ["Hf", 0.9034, 0.84, 0.7573], ["O", 0.1648, 0.8404, 0.8401], ["O", 0.6884, 0.8693, 0.8452], ["O", 0.7153, 0.3573, 0.8431], ["Hf", 0.8927, 0.3736, 0.8082], ["N", 0.7676, 0.6372, 0.7383], ["O", 0.3452, 0.3587, 0.9132], ["O", 0.1975, 0.2821, 0.7271], ["N", 0.0037, 0.2011, 0.9104], ["O", 0.3464, 0.1318, 0.7863], ["N", 0.898, 0.1991, 0.8356], ["O", 0.0052, 0.6932, 0.9014], ["O", 0.6629, 0.0101, 0.9064], ["O", 0.6874, 0.8688, 0.9626], ["Hf", 0.3232, 0.3083, 0.6897], ["O", 0.5474, 0.4062, 0.7839], ["O", 0.1967, 0.8319, 0.6675], ["O", 0.6784, 0.8326, 0.6643], ["O", 0.1827, 0.3323, 0.6639], ["O", 0.6902, 0.3353, 0.6648], ["Hf", 0.9868, 0.3685, 0.9356], ["O", 0.3099, 0.8918, 0.892], ["O", 0.6337, 0.9549, 0.7753], ["N", 0.6888, 0.2636, 0.787], ["O", 0.7237, 0.3362, 0.7285], ["O", 0.8393, 0.1734, 0.662], ["O", 0.01, 0.5094, 0.6632], ["Hf", 0.4608, 0.7939, 0.7462], ["Nb", 0.8822, 0.0142, 0.8319], ["O", 0.887, 0.9523, 0.7928], ["O", 0.1644, 0.3518, 0.9619], ["O", 0.1729, 0.5223, 0.9054], ["Hf", 0.1185, 0.4002, 0.7499], ["O", 0.5176, 0.2018, 0.9081], ["O", 0.8447, 0.8521, 0.9109], ["Hf", 0.1798, 0.1876, 0.9346], ["O", 0.4863, 0.4354, 0.7216], ["Hf", 0.3615, 0.5524, 0.9292], ["Nb", 0.0003, 0.8091, 0.9325], ["O", 0.3002, 0.5963, 0.7281], ["O", 0.9895, 0.0178, 0.6642], ["O", 0.1167, 0.5051, 0.7914], ["O", 0.7961, 0.6544, 0.6676], ["O", 0.001, 0.0133, 0.9617], ["Hf", 0.2879, 0.5279, 0.8135], ["O", 0.4916, 0.0011, 0.9623], ["O", 0.5216, 0.0165, 0.7261], ["O", 0.265, 0.3745, 0.7812], ["O", 0.0879, 0.8612, 0.7684], ["O", 0.4946, 0.5093, 0.961], ["O", 0.3494, 0.8326, 0.7802], ["Hf", 0.6879, 0.7095, 0.8835], ["O", 0.9253, 0.2648, 0.7707], ["N", 0.3451, 0.1991, 0.96], ["O", 0.1472, 0.8395, 0.9615], ["Hf", 0.488, 0.011, 0.9181], ["O", 0.314, 0.6466, 0.6646], ["O", 0.476, 0.0232, 0.8245], ["Hf", 0.2462, 0.9195, 0.7969], ["Hf", 0.7121, 0.1455, 0.7542], ["O", 0.2112, 0.3942, 0.849], ["O", 0.8005, 0.6641, 0.8545], ["Hf", 0.6446, 0.6315, 0.6998], ["O", 0.8779, 0.5448, 0.7878], ["O", 0.3456, 0.1429, 0.7196], ["O", 0.8291, 0.1623, 0.7158], ["O", 0.6219, 0.7914, 0.7202], ["O", 0.334, 0.1521, 0.6638], ["O", 0.8568, 0.6946, 0.962], ["Hf", 0.5165, 0.8596, 0.8166], ["Hf", 0.8147, 0.5047, 0.8756], ["N", 0.3475, 0.7072, 0.842], ["Nb", 0.5292, 0.3574, 0.9315], ["Hf", 0.0305, 0.3276, 0.8708], ["O", 0.3653, 0.1802, 0.8504]]}, "structure_after_r2scan": {"lattice_angstrom": [[9.228, 5.328, 0.0], [-9.228, 5.328, 0.0], [0.0, 0.0, 43.72]], "sites_fractional": [["Si", 0.0005, 0.5003, 0.6267], ["Si", 0.171, 0.8357, 0.6287], ["Si", 0.0029, 0.0038, 0.6263], ["Si", 0.1668, 0.3376, 0.6264], ["Si", 0.3332, 0.6675, 0.6263], ["Si", 0.3338, 0.1675, 0.6259], ["Si", 0.4985, 0.4986, 0.627], ["Si", 0.6671, 0.8346, 0.6267], ["Si", 0.4999, 0.0023, 0.627], ["Si", 0.6717, 0.3349, 0.6286], ["Si", 0.8281, 0.665, 0.6297], ["Si", 0.8335, 0.1641, 0.6249], ["C", 0.1662, 0.6678, 0.6129], ["C", 0.3334, 0.0009, 0.6125], ["C", 0.1682, 0.1706, 0.6122], ["C", 0.3343, 0.5012, 0.6123], ["C", 0.5002, 0.8352, 0.6131], ["C", 0.5036, 0.3342, 0.6133], ["C", 0.6647, 0.6661, 0.6131], ["C", 0.8342, 0.9991, 0.6114], ["C", 0.667, 0.1673, 0.6127], ["C", 0.8347, 0.5027, 0.6136], ["C", 0.0001, 0.8325, 0.6151], ["C", 0.9999, 0.3339, 0.6121], ["Si", 0.1661, 0.667, 0.5695], ["Si", 0.3331, 0.9997, 0.5693], ["Si", 0.1668, 0.1676, 0.5691], ["Si", 0.3337, 0.5002, 0.5692], ["Si", 0.5001, 0.8337, 0.5695], ["Si", 0.5012, 0.3336, 0.5697], ["Si", 0.6662, 0.6662, 0.5697], ["Si", 0.8333, 0.9995, 0.5688], ["Si", 0.6662, 0.1668, 0.5694], ["Si", 0.8335, 0.5008, 0.5699], ["Si", 0.9998, 0.8323, 0.5704], ["Si", 0.0002, 0.3335, 0.569], ["C", 0.1667, 0.5, 0.5549], ["C", 0.3333, 0.8333, 0.5549], ["C", 0.1667, 1.0, 0.5549], ["C", 0.3333, 0.3333, 0.5549], ["C", 0.5, 0.6667, 0.5549], ["C", 0.5, 0.1667, 0.5549], ["C", 0.6667, 0.5, 0.5549], ["C", 0.8333, 0.8333, 0.5549], ["C", 0.6667, 1.0, 0.5549], ["C", 0.8333, 0.3333, 0.5549], ["C", 0.0, 0.6667, 0.5549], ["C", 0.0, 0.1667, 0.5549], ["Si", 0.1667, 0.5, 0.5116], ["Si", 0.3333, 0.8333, 0.5116], ["Si", 0.1667, 1.0, 0.5116], ["Si", 0.3333, 0.3333, 0.5116], ["Si", 0.5, 0.6667, 0.5116], ["Si", 0.5, 0.1667, 0.5116], ["Si", 0.6667, 0.5, 0.5116], ["Si", 0.8333, 0.8333, 0.5116], ["Si", 0.6667, 1.0, 0.5116], ["Si", 0.8333, 0.3333, 0.5116], ["Si", 0.0, 0.6667, 0.5116], ["Si", 0.0, 0.1667, 0.5116], ["C", 0.1667, 0.6667, 0.4972], ["C", 0.3333, 0.0, 0.4972], ["C", 0.1667, 0.1667, 0.4972], ["C", 0.3333, 0.5, 0.4972], ["C", 0.5, 0.8333, 0.4972], ["C", 0.5, 0.3333, 0.4972], ["C", 0.6667, 0.6667, 0.4972], ["C", 0.8333, 0.0, 0.4972], ["C", 0.6667, 0.1667, 0.4972], ["C", 0.8333, 0.5, 0.4972], ["C", 0.0, 0.8333, 0.4972], ["C", 0.0, 0.3333, 0.4972], ["Si", 0.1667, 0.6667, 0.454], ["Si", 0.3333, 0.0, 0.454], ["Si", 0.1667, 0.1667, 0.454], ["Si", 0.3333, 0.5, 0.454], ["Si", 0.5, 0.8333, 0.454], ["Si", 0.5, 0.3333, 0.454], ["Si", 0.6667, 0.6667, 0.454], ["Si", 0.8333, 0.0, 0.454], ["Si", 0.6667, 0.1667, 0.454], ["Si", 0.8333, 0.5, 0.454], ["Si", 0.0, 0.8333, 0.454], ["Si", 0.0, 0.3333, 0.454], ["C", 1.0, 0.5, 0.4398], ["C", 0.1667, 0.8333, 0.4398], ["C", 0.0, 0.0, 0.4398], ["C", 0.1667, 0.3333, 0.4398], ["C", 0.3333, 0.6667, 0.4398], ["C", 0.3333, 0.1667, 0.4398], ["C", 0.5, 0.5, 0.4398], ["C", 0.6667, 0.8333, 0.4398], ["C", 0.5, 1.0, 0.4398], ["C", 0.6667, 0.3333, 0.4398], ["C", 0.8333, 0.6667, 0.4398], ["C", 0.8333, 0.1667, 0.4398], ["Si", 1.0, 0.5, 0.3964], ["Si", 0.1667, 0.8333, 0.3964], ["Si", 0.0, 0.0, 0.3964], ["Si", 0.1667, 0.3333, 0.3964], ["Si", 0.3333, 0.6667, 0.3964], ["Si", 0.3333, 0.1667, 0.3964], ["Si", 0.5, 0.5, 0.3964], ["Si", 0.6667, 0.8333, 0.3964], ["Si", 0.5, 1.0, 0.3964], ["Si", 0.6667, 0.3333, 0.3964], ["Si", 0.8333, 0.6667, 0.3964], ["Si", 0.8333, 0.1667, 0.3964], ["C", 0.1667, 0.6667, 0.382], ["C", 0.3333, 0.0, 0.382], ["C", 0.1667, 0.1667, 0.382], ["C", 0.3333, 0.5, 0.382], ["C", 0.5, 0.8333, 0.382], ["C", 0.5, 0.3333, 0.382], ["C", 0.6667, 0.6667, 0.382], ["C", 0.8333, 0.0, 0.382], ["C", 0.6667, 0.1667, 0.382], ["C", 0.8333, 0.5, 0.382], ["C", 0.0, 0.8333, 0.382], ["C", 0.0, 0.3333, 0.382], ["H", 0.1667, 0.6667, 0.3575], ["H", 0.3333, 0.0, 0.3575], ["H", 0.1667, 0.1667, 0.3575], ["H", 0.3333, 0.5, 0.3575], ["H", 0.5, 0.8333, 0.3575], ["H", 0.5, 0.3333, 0.3575], ["H", 0.6667, 0.6667, 0.3575], ["H", 0.8333, 0.0, 0.3575], ["H", 0.6667, 0.1667, 0.3575], ["H", 0.8333, 0.5, 0.3575], ["H", 0.0, 0.8333, 0.3575], ["H", 0.0, 0.3333, 0.3575], ["Si", 0.9987, 0.5003, 0.0006], ["Si", 0.1639, 0.8318, 0.9995], ["Si", 0.998, 0.9981, 0.0005], ["Si", 0.1664, 0.3332, 0.0001], ["Si", 0.334, 0.6651, 0.9985], ["Si", 0.3349, 0.1673, 0.999], ["Si", 0.4986, 0.4975, 0.999], ["Si", 0.6665, 0.8335, 0.0001], ["Si", 0.4962, 0.9955, 0.9995], ["Si", 0.6638, 0.333, 0.0003], ["Si", 0.8329, 0.666, 0.0003], ["Si", 0.832, 0.1646, 0.0004], ["C", 0.1675, 0.6669, 0.0135], ["C", 0.3311, 0.9981, 0.0137], ["C", 0.1655, 0.1658, 0.0138], ["C", 0.3328, 0.4988, 0.0138], ["C", 0.4987, 0.8312, 0.0141], ["C", 0.4994, 0.3335, 0.0148], ["C", 0.6653, 0.6651, 0.0134], ["C", 0.8332, 0.9997, 0.0147], ["C", 0.6647, 0.1649, 0.0133], ["C", 0.8318, 0.4992, 0.0143], ["C", 0.9989, 0.8327, 0.0145], ["C", 0.9992, 0.3325, 0.0142], ["Si", 0.1674, 0.6671, 0.0571], ["Si", 0.3327, 0.9995, 0.0571], ["Si", 0.1665, 0.1666, 0.0573], ["Si", 0.3333, 0.4997, 0.0572], ["Si", 0.4994, 0.8326, 0.0572], ["Si", 0.4997, 0.3335, 0.0575], ["Si", 0.6661, 0.6659, 0.0571], ["Si", 0.8334, 0.0001, 0.0577], ["Si", 0.6661, 0.1661, 0.0572], ["Si", 0.8327, 0.4999, 0.0576], ["Si", 0.9999, 0.8333, 0.0576], ["Si", 1.0, 0.333, 0.0575], ["C", 0.1667, 0.5, 0.0719], ["C", 0.3333, 0.8333, 0.0719], ["C", 0.1667, 1.0, 0.0719], ["C", 0.3333, 0.3333, 0.0719], ["C", 0.5, 0.6667, 0.0719], ["C", 0.5, 0.1667, 0.0719], ["C", 0.6667, 0.5, 0.0719], ["C", 0.8333, 0.8333, 0.0719], ["C", 0.6667, 1.0, 0.0719], ["C", 0.8333, 0.3333, 0.0719], ["C", 0.0, 0.6667, 0.0719], ["C", 0.0, 0.1667, 0.0719], ["Si", 0.1667, 0.5, 0.1152], ["Si", 0.3333, 0.8333, 0.1152], ["Si", 0.1667, 1.0, 0.1152], ["Si", 0.3333, 0.3333, 0.1152], ["Si", 0.5, 0.6667, 0.1152], ["Si", 0.5, 0.1667, 0.1152], ["Si", 0.6667, 0.5, 0.1152], ["Si", 0.8333, 0.8333, 0.1152], ["Si", 0.6667, 1.0, 0.1152], ["Si", 0.8333, 0.3333, 0.1152], ["Si", 0.0, 0.6667, 0.1152], ["Si", 0.0, 0.1667, 0.1152], ["C", 0.1667, 0.6667, 0.1296], ["C", 0.3333, 0.0, 0.1296], ["C", 0.1667, 0.1667, 0.1296], ["C", 0.3333, 0.5, 0.1296], ["C", 0.5, 0.8333, 0.1296], ["C", 0.5, 0.3333, 0.1296], ["C", 0.6667, 0.6667, 0.1296], ["C", 0.8333, 0.0, 0.1296], ["C", 0.6667, 0.1667, 0.1296], ["C", 0.8333, 0.5, 0.1296], ["C", 0.0, 0.8333, 0.1296], ["C", 0.0, 0.3333, 0.1296], ["Si", 0.1667, 0.6667, 0.1728], ["Si", 0.3333, 0.0, 0.1728], ["Si", 0.1667, 0.1667, 0.1728], ["Si", 0.3333, 0.5, 0.1728], ["Si", 0.5, 0.8333, 0.1728], ["Si", 0.5, 0.3333, 0.1728], ["Si", 0.6667, 0.6667, 0.1728], ["Si", 0.8333, 0.0, 0.1728], ["Si", 0.6667, 0.1667, 0.1728], ["Si", 0.8333, 0.5, 0.1728], ["Si", 0.0, 0.8333, 0.1728], ["Si", 0.0, 0.3333, 0.1728], ["C", 1.0, 0.5, 0.187], ["C", 0.1667, 0.8333, 0.187], ["C", 0.0, 0.0, 0.187], ["C", 0.1667, 0.3333, 0.187], ["C", 0.3333, 0.6667, 0.187], ["C", 0.3333, 0.1667, 0.187], ["C", 0.5, 0.5, 0.187], ["C", 0.6667, 0.8333, 0.187], ["C", 0.5, 1.0, 0.187], ["C", 0.6667, 0.3333, 0.187], ["C", 0.8333, 0.6667, 0.187], ["C", 0.8333, 0.1667, 0.187], ["Si", 1.0, 0.5, 0.2304], ["Si", 0.1667, 0.8333, 0.2304], ["Si", 0.0, 0.0, 0.2304], ["Si", 0.1667, 0.3333, 0.2304], ["Si", 0.3333, 0.6667, 0.2304], ["Si", 0.3333, 0.1667, 0.2304], ["Si", 0.5, 0.5, 0.2304], ["Si", 0.6667, 0.8333, 0.2304], ["Si", 0.5, 1.0, 0.2304], ["Si", 0.6667, 0.3333, 0.2304], ["Si", 0.8333, 0.6667, 0.2304], ["Si", 0.8333, 0.1667, 0.2304], ["C", 0.1667, 0.6667, 0.2448], ["C", 0.3333, 0.0, 0.2448], ["C", 0.1667, 0.1667, 0.2448], ["C", 0.3333, 0.5, 0.2448], ["C", 0.5, 0.8333, 0.2448], ["C", 0.5, 0.3333, 0.2448], ["C", 0.6667, 0.6667, 0.2448], ["C", 0.8333, 0.0, 0.2448], ["C", 0.6667, 0.1667, 0.2448], ["C", 0.8333, 0.5, 0.2448], ["C", 0.0, 0.8333, 0.2448], ["C", 0.0, 0.3333, 0.2448], ["H", 0.1667, 0.6667, 0.2693], ["H", 0.3333, 0.0, 0.2693], ["H", 0.1667, 0.1667, 0.2693], ["H", 0.3333, 0.5, 0.2693], ["H", 0.5, 0.8333, 0.2693], ["H", 0.5, 0.3333, 0.2693], ["H", 0.6667, 0.6667, 0.2693], ["H", 0.8333, 0.0, 0.2693], ["H", 0.6667, 0.1667, 0.2693], ["H", 0.8333, 0.5, 0.2693], ["H", 0.0, 0.8333, 0.2693], ["H", 0.0, 0.3333, 0.2693], ["Nb", 0.3545, 0.9205, 0.6972], ["O", 0.4409, 0.5984, 0.7862], ["Hf", 0.3342, 0.2038, 0.7546], ["O", 0.8642, 0.3345, 0.9008], ["O", 0.1353, 0.9714, 0.9117], ["O", 0.9899, 0.4504, 0.8504], ["Hf", 0.1872, 0.9413, 0.8682], ["O", 0.3392, 0.655, 0.9611], ["O", 0.4855, 0.4824, 0.6653], ["O", 0.0107, 0.9535, 0.8532], ["Hf", 0.8333, 0.3022, 0.6923], ["Nb", 0.6987, 0.3834, 0.762], ["O", 0.2526, 0.7222, 0.7171], ["O", 0.8411, 0.1639, 0.9621], ["Hf", 0.8084, 0.9848, 0.9315], ["Hf", 0.8444, 0.9714, 0.6902], ["O", 0.9041, 0.8821, 0.7223], ["O", 0.4952, 0.6463, 0.9001], ["N", 0.0145, 0.4133, 0.7207], ["Nb", 0.1783, 0.5416, 0.6961], ["N", 0.647, 0.4702, 0.9034], ["Hf", 0.1812, 0.6332, 0.8682], ["O", 0.6532, 0.3355, 0.9627], ["Hf", 0.501, 0.1539, 0.8177], ["O", 0.9939, 0.4938, 0.9635], ["O", 0.4929, 0.0081, 0.6648], ["Hf", 0.8865, 0.7671, 0.7571], ["O", 0.1429, 0.7745, 0.8391], ["O", 0.6673, 0.8041, 0.8439], ["O", 0.6862, 0.29, 0.8422], ["Hf", 0.8619, 0.2926, 0.8086], ["N", 0.7626, 0.5593, 0.7388], ["O", 0.3398, 0.33, 0.9133], ["O", 0.1698, 0.1961, 0.7241], ["N", 0.9955, 0.167, 0.9112], ["O", 0.3189, 0.053, 0.7857], ["N", 0.8727, 0.131, 0.8378], ["O", 0.993, 0.6631, 0.9019], ["O", 0.651, 0.9761, 0.9067], ["O", 0.68, 0.8478, 0.9633], ["Hf", 0.3085, 0.3061, 0.6896], ["O", 0.5165, 0.3225, 0.7831], ["O", 0.1987, 0.8477, 0.6663], ["O", 0.6784, 0.8445, 0.6639], ["O", 0.1747, 0.3545, 0.6648], ["O", 0.6934, 0.3388, 0.666], ["Hf", 0.9834, 0.3458, 0.9354], ["O", 0.2967, 0.8367, 0.8909], ["O", 0.6112, 0.8728, 0.7736], ["N", 0.6627, 0.1811, 0.7861], ["O", 0.6951, 0.2555, 0.7285], ["O", 0.8353, 0.1573, 0.6626], ["O", 0.0023, 0.4855, 0.6648], ["Hf", 0.4456, 0.7125, 0.7445], ["Nb", 0.8613, 0.948, 0.8311], ["O", 0.872, 0.8825, 0.7925], ["O", 0.1632, 0.3338, 0.9612], ["O", 0.1654, 0.4853, 0.9045], ["Hf", 0.0619, 0.2844, 0.7493], ["O", 0.5014, 0.1568, 0.9095], ["O", 0.8345, 0.8181, 0.9115], ["Hf", 0.1722, 0.1582, 0.9338], ["O", 0.4704, 0.359, 0.7211], ["Hf", 0.3576, 0.5241, 0.9302], ["Nb", 0.9915, 0.7797, 0.9326], ["O", 0.2999, 0.4996, 0.7211], ["O", 0.006, 0.0198, 0.6634], ["O", 0.079, 0.4121, 0.7887], ["O", 0.7993, 0.6524, 0.6669], ["O", 0.9959, 0.9955, 0.9619], ["Hf", 0.2564, 0.4461, 0.8102], ["O", 0.4864, 0.983, 0.9624], ["O", 0.5143, 0.9198, 0.7228], ["O", 0.2307, 0.2869, 0.7779], ["O", 0.0716, 0.7918, 0.767], ["O", 0.4917, 0.4908, 0.9611], ["O", 0.3262, 0.7506, 0.7772], ["Hf", 0.6803, 0.6637, 0.8844], ["O", 0.888, 0.1609, 0.7746], ["N", 0.3396, 0.1794, 0.9605], ["O", 0.1435, 0.822, 0.9615], ["Hf", 0.4709, 0.9644, 0.9184], ["O", 0.3201, 0.6614, 0.6634], ["O", 0.4496, 0.944, 0.8212], ["Hf", 0.2289, 0.8408, 0.7959], ["Hf", 0.6881, 0.0655, 0.7526], ["O", 0.1862, 0.3238, 0.8472], ["O", 0.786, 0.6131, 0.8538], ["Hf", 0.6468, 0.5624, 0.7007], ["O", 0.848, 0.4652, 0.7894], ["O", 0.3331, 0.0473, 0.7213], ["O", 0.8493, 0.1268, 0.7183], ["O", 0.6012, 0.6961, 0.7208], ["O", 0.3276, 0.1711, 0.6632], ["O", 0.8484, 0.6731, 0.9625], ["Hf", 0.4928, 0.78, 0.8148], ["Hf", 0.7903, 0.4467, 0.8732], ["N", 0.3171, 0.6303, 0.8384], ["Nb", 0.5168, 0.3166, 0.932], ["Hf", 0.0109, 0.2728, 0.8704], ["O", 0.343, 0.1061, 0.85]]}, "definitions": "The barrier for holes is the channel's valence edge less the insulator's, and that for electrons is the insulator's conduction edge less the channel's. By our own rule, the glass's valence edge passes over one filled level for every 20 anions, which in oxides usually puts it 0.2 to 0.7 eV under the highest, and with nitrogen can put it further. Its conduction edge passes over up to as many empty levels that are spread over fewer than ten atoms.", "run_times": ["r²SCAN and HSE06 on the channel's crystal (8 atoms): 8 s on 16 vCPUs (Intel Xeon).", "melt, quench and vibrations of the glass with PET-MAD, 6 runs (105 atoms): 1,844 to 2,011 s each on 4 vCPUs (AMD EPYC).", "r²SCAN relaxation of the glass in the DFT code, 6 runs (105 atoms): 207 to 831 s each on 16 vCPUs (AMD EPYC, Intel Xeon).", "levels of the glass in the DFT code, once with HSE06 and twice with dielectric-dependent PBE0, 6 runs (105 atoms): 515 to 968 s each on 16 vCPUs (AMD EPYC, Intel Xeon).", "melt and quench of the insulator on the channel with PET-MAD, 10 runs (269 atoms): 664 to 19,338 s each on 16 vCPUs (AMD EPYC, Intel Xeon).", "r²SCAN relaxation of the stack in the DFT code, 10 runs (365 atoms): 257 to 823 s each on 16 vCPUs (AMD EPYC, Intel Xeon)."]}